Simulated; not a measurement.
{"formula": "La2RuIr3Si4", "space_group": "P-4m2", "property": "Bader charges", "method": {"name": "r²SCAN, with Bader's analysis of the density", "program": "our DFT code", "known_error": "In our tests on over 100 crystals, our DFT code's and VASP's mean charges of an element differed by 0.01 e in the median, and by about 0.3 e at most, in perchlorates, where our DFT code's match a calculation with all the electrons."}, "notes": ["Sites are numbered by element in the order of the structure's list, and are given only where an element's atoms differ by 0.05 e or more.", "A Bader charge is not an oxidation state: in a salt it's usually smaller, and in an alloy it also counts how the atoms share the space.", "Our own script averages the atoms' charges, and gives any maximum of the density on a bond between two like atoms of a non-metal or metalloid to those atoms.", "Electrons between the atoms, as in an electride, count as an atom's unless the density has a maximum there.", "The values leave out spin–orbit coupling."], "structure": {"cell": {"a": 4.241, "c": 9.792}, "sites": [["La", "2g", 0, 0.5, 0.2523], ["Ru", "1a", 0, 0, 0], ["Ir", "1b", 0.5, 0.5, 0], ["Ir", "2g", 0, 0.5, 0.6256], ["Si", "1c", 0.5, 0.5, 0.5], ["Si", "1d", 0, 0, 0.5], ["Si", "2g", 0, 0.5, 0.8789]], "relaxed_in": "r²SCAN", "starting_structure": "a calculated one from the Alexandria database"}, "values": {"mean_charges_e": {"La": 1.62, "Ru": -0.79, "Ir": -1.82, "Si": 0.75}, "charges_of_unlike_sites_e": {"Ir1": -1.57, "Ir2": -1.94, "Si1": 0.83, "Si2": 0.83, "Si3": 0.68}, "mean_basin_volumes_Å3": {"La": 19.4, "Ru": 18.8, "Ir": 23.5, "Si": 12.0}}, "ground_state": {"method": "r²SCAN", "program": "our DFT code", "energy_above_hull_meV_per_atom": 37, "magnetic_order": "none"}, "notes_on_the_results": {"notes": ["The remaining notes are on the crystal's structure and ground state.", "Another structure of this formula, one built by analogy with a form of Nd₂RuRh₃Si₄, in space group P-4m2 too but with its atoms arranged differently, lies 37 meV per atom below the crystal."]}, "run_times": {"this_property": ["Our DFT code, r²SCAN single point with Bader charges (10 atoms, 486 k-points): 66 s on 4 vCPUs (Intel Xeon)."]}}